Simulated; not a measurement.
{"formula": "ZrTi3In2N2", "space_group": "P3m1", "property": "relaxed structure and formation energy", "method": {"name": "r²SCAN", "program": "dft", "known_error": "On compounds other than oxides and halides in our tests, it missed measured formation enthalpies by 0.06 eV per atom and volumes by 1.6% on average. Its competing phases and elements may have used any of our builds. Put on one zero, their energies agreed within 0.13 meV per atom in nine of ten, but about one magnetic run in fifty ended in another state."}, "notes": ["A learned potential took the relaxation's first steps, and DFT finished it. No distortion of lower symmetry was looked for, except any that an order of spins or orbitals brings, so the crystal may be unstable against one.", "The hull is built from a list of measured and predicted phases of these elements, in the same method. Most of those were relaxed by a learned potential and then loosely by DFT, which in a few left the potential's cell as it was.", "In our tests the cohesive energies of 22 transition metals missed by 0.4 eV per atom on average, and a compound carries its elements' errors in proportion.", "The states at the Fermi level are averaged over about 0.1 eV.", "A label such as Ti1 counts that element's sites, in the structure's order.", "Our list of phases has no other structure of this formula, so none was compared."], "values": {"formation_energy_eV_per_atom": -1.194, "energy_above_hull_meV_per_atom": 20, "cohesive_energy_eV_per_atom": 5.46, "band_gap_eV": 0.0, "states_at_fermi_level_per_eV_per_atom": 0.45, "unenhanced_sommerfeld_coefficient_mJ_per_K2_per_mol_of_atoms": 1.05, "density_g_per_cm3": 6.76, "volume_Å3_per_atom": 15.12, "magnetic_order": "none", "dimensions_of_bonding": 3, "is_polar": true, "nearest_neighbours_Å": {"Ti–N": 2.09, "Zr–N": 2.28, "Ti–In": 2.98}, "neighbours": {"Zr": "3 N at 2.28 Å, 3 Ti at 3.03 Å, 3 In at 3.12 Å and 6 Zr at 3.13 Å", "Ti1 and Ti2": "3 N at 2.10 Å, 9 Ti at 2.81 to 3.13 Å and 3 In at 2.99 Å", "Ti3": "3 N at 2.09 Å, 3 In at 2.98 Å, 3 Zr at 3.03 Å and 6 Ti at 3.13 Å", "In1": "6 Ti (3 at 2.98 and 3 at 2.99 Å) and 6 In at 3.13 Å [anticuboctahedron]", "In2": "3 Ti at 2.99 Å, 3 Zr at 3.12 Å and 6 In at 3.13 Å [anticuboctahedron]", "N1": "6 Ti at 2.10 Å [NTi₆ octahedron, angles 84 to 96°]", "N2": "3 Ti at 2.09 Å and 3 Zr at 2.28 Å [NTi₃Zr₃ octahedron, angles 87 to 97°]"}, "lowest_mixture_of_other_formulas": [{"formula": "Ti2InN", "space_group": "P6_3/mmc", "share_of_atoms": 0.75, "formation_energy_eV_per_atom": -1.21, "structure_is_from": "the Materials Project"}, {"formula": "Zr2InN", "space_group": "P6_3/mmc", "share_of_atoms": 0.25, "formation_energy_eV_per_atom": -1.223, "structure_is_from": "the Materials Project"}], "energy_above_that_mixture_meV_per_atom": 20}, "structure": {"cell": {"a": 3.129, "c": 14.26}, "sites": [["Zr", "1a", 0, 0, 0], ["Ti", "1a", 0, 0, 0.3456], ["Ti", "1b", "1/3", "2/3", 0.4963], ["Ti", "1b", "1/3", "2/3", 0.8295], ["In", "1a", 0, 0, 0.663], ["In", "1b", "1/3", "2/3", 0.1788], ["N", "1c", "2/3", "1/3", 0.4208], ["N", "1c", "2/3", "1/3", 0.9025]], "relaxed_in": "r²SCAN", "before_relaxation": {"source": "a calculated one, made by putting other elements into a structure from the Materials Project or the Crystallography Open Database and relaxing it with the learned potential PET-OMat", "space_group": "P3m1", "cell": {"a": 3.165, "c": 14.224}, "sites": [["Zr", "1a", 0, 0, 0], ["Ti", "1a", 0, 0, 0.3473], ["Ti", "1b", "1/3", "2/3", 0.497], ["Ti", "1b", "1/3", "2/3", 0.8328], ["In", "1a", 0, 0, 0.6649], ["In", "1b", "1/3", "2/3", 0.1794], ["N", "1c", "2/3", "1/3", 0.422], ["N", "1c", "2/3", "1/3", 0.9068]]}}, "notes_on_the_results": {"notes": ["Through its 3 N, Zr shares edges with 3 Ti, and corners with 6 Zr (Zr–N–Zr 87°) and 3 Ti. Through their 3 N, Ti1 and Ti2 each share edges with 3 Ti, and corners with 9 Ti (Ti–N–Ti 96 to 180°). Through its 3 N, Ti3 shares edges with 3 Zr, and corners with 3 Zr and 6 Ti (Ti–N–Ti 97°). That count leaves out In.", "The formation energy is relative to ω-Zr (lower in r²SCAN than its usual form), ω-Ti (lower in r²SCAN than its usual form), tetragonal In and N₂ molecules.", "No lower state came from starting with parallel or opposed spins."]}, "run_times": {"relaxation_and_ground_state": ["The learned potential PET-MAD, first guess at the structure, which DFT may not use (8 atoms): 11 s on 4 vCPUs (Intel Xeon).", "r²SCAN single point, 6 runs: from 8 s (8 atoms, 288 k-points, light settings) to 42 s (16 atoms, 144 k-points, spin-polarised, light settings) on 4 vCPUs, summing to 2.2 min.", "r²SCAN single point, 2 runs (8 atoms, 288 k-points, spin-polarised, light settings): 8 to 17 s each on 16 vCPUs (Intel Xeon).", "r²SCAN single point, 3 runs: from 3 s (8 atoms, 288 k-points, spin-polarised, light settings) to 3 s (16 atoms, 144 k-points, spin-polarised, light settings) on one H100 GPU, summing to 9 s.", "r²SCAN relaxation (8 atoms, 432 k-points, 5 steps): 73 s on 4 vCPUs (AMD EPYC 7R43).", "r²SCAN single point with band energies (8 atoms, 441 k-points, bands at 192 k-points): 17 s on 4 vCPUs (AMD EPYC 9R45).", "Together these used 22 vCPU-minutes and 9 s of an H100."]}}